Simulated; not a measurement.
{"formula": "Ac2HgO4", "space_group": "C2/m", "property": "relaxed structure and formation energy", "method": {"name": "r²SCAN", "program": "dft", "known_error": "On oxides and halides in our tests, it missed measured formation enthalpies by 0.07 eV per atom and volumes by 1% on average."}, "notes": ["A learned potential took the relaxation's first steps, and DFT finished it. No distortion of lower symmetry was looked for, except any that an order of spins or orbitals brings, so the crystal may be unstable against one.", "The values with spin–orbit coupling rest on a further run, with no atom moved. All the others leave it out.", "The hull is built from a list of measured and predicted phases of these elements, in the same method. Most of those were relaxed by a learned potential and then loosely by DFT, which in a few left the potential's cell as it was.", "A label such as Ac1 counts that element's sites, in the structure's order.", "The formation energy is relative to solid Hg, fcc Ac and O₂ molecules.", "Our list of phases has no other structure of this formula, so none was compared.", "Actinium has no stable isotope, so this crystal is radioactive.", "The gap in r²SCAN is typically 20 to 30% too narrow, by our tests."], "structure": {"cell": {"a": 14.458, "b": 4.087, "c": 10.606, "beta": 119.13}, "sites": [["Hg", "4i", 0.118, 0, 0.1628], ["Ac", "4i", 0.1592, 0, 0.798], ["Ac", "4i", 0.3805, 0, 0.5468], ["O", "4i", 0.0384, 0, 0.2707], ["O", "4i", 0.2044, 0, 0.0646], ["O", "4i", 0.2228, 0, 0.606], ["O", "4i", 0.4203, 0, 0.3446]], "relaxed_in": "r²SCAN", "before_relaxation": {"source": "a calculated one from the Alexandria database", "space_group": "C2/m", "cell": {"a": 14.559, "b": 4.102, "c": 10.681, "beta": 119.21}, "sites": [["Hg", "4i", 0.1177, 0, 0.1626], ["Ac", "4i", 0.1587, 0, 0.7973], ["Ac", "4i", 0.3805, 0, 0.546], ["O", "4i", 0.0381, 0, 0.2728], ["O", "4i", 0.2055, 0, 0.0638], ["O", "4i", 0.222, 0, 0.6053], ["O", "4i", 0.4206, 0, 0.3451]]}}, "values": {"formation_energy_eV_per_atom": -2.781, "energy_above_hull_meV_per_atom": 0, "cohesive_energy_eV_per_atom": 5.48, "band_gap_eV": 2.56, "gap_is_direct": false, "least_direct_gap_eV": 2.78, "density_g_per_cm3": 8.72, "volume_Å3_per_atom": 19.55, "magnetic_order": "none", "formation_energy_with_spin_orbit_eV_per_atom": -2.784, "band_gap_with_spin_orbit_eV": 2.48, "least_direct_gap_with_spin_orbit_eV": 2.7, "dimensions_of_bonding": 3, "is_polar": false, "nearest_neighbours_Å": {"Hg–O": 1.98, "Ac–O": 2.47}, "neighbours": {"Hg": "2 O at 1.98 Å (177° apart)", "Ac1 and Ac2": "7 O at 2.47 to 2.72 Å", "O1 and O2": "1 Hg at 1.98 Å and 3 Ac at 2.57 to 2.72 Å", "O3": "4 Ac (2 at 2.58, 1 at 2.61 and 1 at 2.64 Å)", "O4": "4 Ac (2 at 2.47, 1 at 2.48 and 1 at 2.53 Å)"}, "shortest_distances_of_other_pairs_Å": {"Hg–Hg": 3.48, "Hg–Ac": 3.66, "Ac–Ac": 3.97}, "lowest_mixture_of_other_formulas": [{"formula": "Ac2O3", "space_group": "P-3m1", "share_of_atoms": 0.714, "formation_energy_eV_per_atom": -3.6, "structure_is_from": "the Materials Project"}, {"formula": "HgO", "space_group": "Pnma", "share_of_atoms": 0.286, "formation_energy_eV_per_atom": -0.403, "structure_is_from": "the Materials Project"}], "energy_above_that_mixture_meV_per_atom": -95}, "notes_on_the_results": {"notes": ["Through its 7 O, Ac1 shares edges with 8 Ac, and a corner with 1 Ac. Through its 7 O, Ac2 shares edges with 9 Ac, and a corner with 1 Ac. That count leaves out Hg.", "No moments survive from a start with parallel spins.", "The band gap is indirect, from a point near k = (1, 0.39, 0) to Γ. The least direct gap lies at Γ. Here k is in the reciprocal axes of the conventional cell."]}, "run_times": {"relaxation_and_ground_state": ["The learned potential PET-MAD, first guess at the structure, which DFT may not use (14 atoms): 13 s on 4 vCPUs (Intel Xeon).", "r²SCAN single point, 3 runs (14 atoms): from 19 s (30 k-points) to 87 s (36 k-points, spin-polarised) on 4 vCPUs (Intel Xeon), summing to 2.7 min.", "r²SCAN relaxation (14 atoms, 36 k-points, 9 steps): 66 s on 16 vCPUs (Intel Xeon).", "r²SCAN single point with band energies (14 atoms, 36 k-points, bands at 87 k-points): 23 s on 16 vCPUs (Intel Xeon).", "r²SCAN single point with band energies (14 atoms, 36 k-points, bands at 13 k-points): 25 s on 4 vCPUs (Intel Xeon).", "r²SCAN+SOC single point with band energies (14 atoms, 30 k-points, bands at 11 k-points): 72 s on 16 vCPUs (Intel Xeon).", "Together these used 56 vCPU-minutes."]}}